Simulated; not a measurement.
{"formula": "CrGa4", "space_group": "Im-3m", "property": "Bader charges", "method": {"name": "r²SCAN, with Bader's analysis of the density", "program": "our DFT code", "known_error": "In our tests on over 100 crystals, our DFT code's and VASP's mean charges of an element differed by 0.01 e in the median, and by about 0.3 e at most, in perchlorates, where our DFT code's match a calculation with all the electrons."}, "notes": ["A Bader charge is not an oxidation state: in a salt it's usually smaller, and in an alloy it also counts how the atoms share the space.", "Our own script averages the atoms' charges, and gives any maximum of the density on a bond between two like atoms of a non-metal or metalloid to those atoms.", "Electrons between the atoms, as in an electride, count as an atom's unless the density has a maximum there."], "structure": {"cell": {"a": 5.6}, "sites": [["Cr", "2a", 0, 0, 0], ["Ga", "8c", 0.25, 0.25, 0.25]], "relaxed_in": "r²SCAN", "starting_structure": "a calculated one from the Materials Project"}, "values": {"mean_charges_e": {"Cr": 0.22, "Ga": -0.06}, "mean_basin_volumes_Å3": {"Cr": 12.2, "Ga": 18.9}}, "ground_state": {"method": "r²SCAN", "program": "our DFT code", "energy_above_hull_meV_per_atom": 0, "magnetic_order": "none"}, "run_times": {"this_property": ["Our DFT code, r²SCAN single point with Bader charges (5 atoms, 10×10×10 k-mesh): 8 s on 4 vCPUs (AMD EPYC)."]}}